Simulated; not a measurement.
{"formula": "Ba2CrO4", "space_group": "Pnma", "property": "lattice thermal conductivity", "of": {"temperature_K": 300}, "method": {"name": "the phonons' Boltzmann equation by relaxation times, with three-phonon and isotope scattering but none by spins, and wave-like tunnelling between branches, on forces from r²SCAN+U", "program": "The DFT code and phono3py 4.13, with our own scripts for the force constants", "known_error": "In our tests near 300 K, some in PBEsol, crystals that were too anharmonic for this method or had imaginary modes came out at 0.3 to 4 times the measured value."}, "notes": ["The crystal is taken as perfectly ordered, and any mixing of its elements on one kind of site, as in a solid solution, would usually lower the conductivity, and greatly if their masses differ widely.", "An element's sites are numbered in the order in which the structure lists them.", "Wavevectors q are in the reciprocal axes of the conventional cell.", "The remaining notes are on the crystal's structure and ground state.", "In our tests on oxides, the gap in r²SCAN with a U missed measured ones by 0.5 eV on average, and was about as often too wide as too narrow.", "r²SCAN+U can choose the wrong magnetic order, or give one to a crystal that really has none."], "caution": "Some of these results are doubtful; see the notes after them.", "structure": {"cell": {"a": 7.637, "b": 5.9, "c": 10.526}, "sites": [["Ba", "4c", 0.0059, 0.25, 0.1961], ["Ba", "4c", 0.3494, 0.25, 0.9262], ["Cr", "4c", 0.2816, 0.25, 0.5783], ["O", "4c", 0.0107, 0.25, 0.9197], ["O", "4c", 0.1888, 0.25, 0.4217], ["O", "8d", 0.1915, 0.0046, 0.648]], "relaxed_in": "r²SCAN+U (U = 1 eV on Cr)", "starting_structure": "a calculated one from the Materials Project"}, "values": {"conductivity_W_per_m_K": null}, "ground_state": {"method": "r²SCAN+U", "program": "dft", "energy_above_hull_meV_per_atom": 0, "magnetic_order": "ferrimagnetic", "kind_of_order_is_decided_in_this_method": false}, "notes_on_the_results": {"notes": ["The conductivity isn't settled, since the fitted force constants give imaginary phonons, among them one of 11i cm⁻¹ at q = (0, 0, 1/3) (in the Brillouin zone of Pnma), moving the atoms mostly along b, with 62% of its kinetic energy on Ba (35% on Ba2 and 27% on Ba1), 26% on O (11% on O1 and 11% on O3) and 12% on Cr, so the crystal may be unstable at 0 K in this method, though the error from the fit or the k-points can be as large in a soft mode.", "With the imaginary modes simply left out, phono3py gives 0.74 W/(m K) at 300 K, as a mean over directions, with principal values from 0.57 to 0.89. That is by relaxation times and tunnelling, and without four-phonon scattering. It may be far off, and counts as no value. In our test in DFT, five real crystals with modes of up to 110i cm⁻¹ came out at 0.3 to 1.9 times their measured conductivities.", "The forces are those of the ferrimagnetic state that was calculated, at 0 K. Its spins or orbitals then have less symmetry than the crystal, so the fit averages the force constants over their domains, and misses the harmonic forces by 0.2%. Heat that the spins carry is left out, and so is their scattering of phonons. That scattering would lower the lattice's part, above all where the spins are disordered. In our test at 300 K, MnF₂, MnO and MnTe, and NiO and Fe₂O₃ with a U, came out at 0.7 to 1.4 times their measured conductivities, but Cr₂O₃ at 3.4 times.", "Its harmonic spectrum, by frozen waves, leaves it unsettled whether any mode is imaginary. The lowest came out at 9i cm⁻¹ at q = (0, 0, 1/3).", "The remaining notes are on the crystal's structure and ground state.", "The magnetic order is undecided, since the lowest states are too close to rank with confidence.", "The gap depends on the order: in r²SCAN+U and on the same k-points, another state, with opposed spins and no net moment, has a gap that is 0.08 eV wider."]}, "run_times": {"this_property": ["Drawing of randomly displaced supercells: 2 s on 4 vCPUs (AMD EPYC).", "r²SCAN+U single point, 54 runs (spin-polarised): from 42 s (84 atoms, 6 k-points) to 3.8 min (140 atoms, 9 k-points) on 16 vCPUs (AMD EPYC), summing to 86 min.", "PBEsol+U single point, 2 runs (28 atoms, 24 k-points, spin-polarised): 38 to 50 s each on 4 vCPUs (AMD EPYC).", "PBEsol+U single point (28 atoms, 90 k-points, spin-polarised): 40 s on 16 vCPUs (AMD EPYC).", "PBEsol+U search for the lowest filling of the orbitals (28 atoms, 8 k-points, spin-polarised, light settings): 32 s on 4 vCPUs (AMD EPYC).", "PBEsol+U relaxation (28 atoms, 24 k-points, spin-polarised, 6 steps): 33 s on 16 vCPUs (AMD EPYC).", "PBEsol+U single point with band energies, 2 runs (28 atoms, 90 k-points, spin-polarised): 59 s (bands at 15 k-points) and 84 s (bands at 74 k-points) on 16 vCPUs (AMD EPYC).", "PBEsol+U DFPT permittivity and Born charges with their ground state (28 atoms, 48 k-points, further k-points of its own for the field's response, spin-polarised): 2.8 min on 16 vCPUs (Intel Xeon).", "phono3py, harmonic phonons, after a fit of force constants to given forces (28 atoms, 175 q-points): 99 s on 16 vCPUs (Intel Xeon).", "phono3py, phonon Boltzmann transport by relaxation times with three-phonon scattering, after a fit of force constants to given forces (28 atoms, 175 q-points): 3.0 min on 16 vCPUs (Intel Xeon).", "Together these used 26 vCPU-hours."]}}